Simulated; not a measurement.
{"formula": "ReTeS", "space_group": "F-43m", "property": "band gap", "method": {"name": "HSE06, without phonons or spin–orbit coupling, but for the values that name the coupling", "program": "dft"}, "notes": ["The change that spin–orbit coupling makes to the gap is from HSE06 made self-consistent with it.", "In our tests on 16 gaps under 4 eV, HSE06 with the coupling was 0.2 eV narrower than measured on average, and it can be 1 eV narrower in an ionic crystal."], "values": {"band_gap_eV": 0.57, "gap_type": "indirect", "valence_top_at": "Γ", "conduction_bottom_at": "X", "least_direct_gap_eV": 1.16, "least_direct_gap_at": "Γ", "band_gap_with_spin_orbit_eV": 0.43, "least_direct_gap_with_spin_orbit_eV": 0.85}, "structure": {"cell": {"a": 10.136}, "sites": [["Re", "16e", 0.0973, 0.0973, 0.0973], ["Te", "16e", 0.3723, 0.3723, 0.3723], ["S", "16e", 0.8716, 0.8716, 0.8716]], "relaxed_in": "r²SCAN", "starting_structure": "a measured one from the Crystallography Open Database"}, "ground_state": {"method": "r²SCAN", "program": "dft", "energy_above_hull_meV_per_atom": 0, "band_gap_eV": 0.24, "band_gap_with_spin_orbit_eV": 0.12, "magnetic_order": "none"}, "notes_on_the_results": {"on_the_method": {"known_error": "In our tests on 27 semiconductors to which it gave under 1 eV, HSE06 missed the measured gap by 0.2 eV on average."}}, "run_times": {"this_property": ["HSE06 single point, 2 runs (12 atoms): 12 s (16 k-points) and 22 s (4×4×4 k-mesh) on 16 vCPUs (AMD EPYC).", "HSE06 single point (12 atoms, 4×4×4 k-mesh): 40 s on 16 vCPUs (AMD EPYC).", "HSE06+SOC single point (12 atoms, 16 k-points): 92 s on 16 vCPUs (AMD EPYC).", "Together these used 44 vCPU-minutes."]}}